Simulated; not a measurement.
{"subject": "Segregation of Mo in place of Al to the Σ5 (310)[001] symmetric tilt boundary of IrAl (CsCl type)", "series": ["Guests in place of Al at the Σ5 (310)[001] symmetric tilt boundary of IrAl (CsCl type), in which the guest changes", "Mo in place of Al at the grain boundaries of IrAl (CsCl type), in which the boundary changes"], "method": "Plane-wave PAW r²SCAN, at a cutoff of 570 eV, with no spin–orbit coupling, zero-point energy or entropy. The periodic cell has 156 sites and one guest for every 0.85 nm² of the boundary, 9.0 Å from its images. Its size is fixed, and its second boundary, whose atoms are held, is 12.8 Å away. The learned potential PET-MAD proposed forms at the boundary from 33 starts. r²SCAN relaxed 4 of those forms, mostly the likeliest to be lowest. The perfect crystal, in a cell of 128 sites, was searched likewise. Throughout, the perfect crystal included, the guest replaces one Al atom. It may prefer another sort of site, which isn't compared here. A guest beside a vacancy wasn't tried, and a large one may lie lower there. Relaxations ran to 0.015 eV/Å, looser than the program's default, on 4 k-points with a Gaussian smearing of 0.25 eV. Each energy is a single point on 26 k-points, at a smearing of 0.15 eV, with a search for lower electronic states, extrapolated to no smearing. In those the program solves a few k-points and interpolates to the rest, which isn't its default, and the search's trials take a coarser mesh. The other cells' meshes are about as dense. The other methods are such single points on r²SCAN's lowest structures, scaled to their own volume of IrAl: PBEsol (330 eV, lengths × 0.9984) and RPBE (330 eV, lengths × 1.0128). Neighbours are an element's atoms up to 1.25 times as far as its nearest. A Bader charge is left out where the program warned that the basins are ill-defined. A segregation energy is a form's energy less that of the guest's lowest form in the perfect crystal, so a negative one means that the boundary binds it. Whether the guest would dissolve or precipitate isn't tested.", "known_errors": "In our tests on 6 cases in conducting compounds, twice the area moved the lowest segregation energy by 0.03 eV on average (3% of the mean size, and at most 0.05 eV), and the change in the work of separation by 0.02 eV on average (2% of the mean size, and at most 0.03 eV). Harder searches on other potentials found a form over 0.05 eV lower, in the bulk or at the boundary, in 1 of 20 random cases, and on the faces in 1 of 20. The wider cells were of NiAl, RuAl and TiN, the searches were in those, ZrN and TaN, and neither had a silicide or an antisite. Perfect IrAl is barely stable against vacancies, and in r²SCAN slightly unstable. ", "lab_check": "Too few measurements could be compared to pass or fail our segregation energies in conducting compounds. Against the only one, a loosely measured free energy in NiAl, r²SCAN bound the guest too strongly, by 438% of the measured size.", "clean_boundary": {"method": "r²SCAN", "crystal": "CsCl type", "sigma": 5, "disorientation_deg": 36.87, "energy_J_m2": 1.369, "excess_volume_A": 0.5, "work_of_separation_J_m2": 3.67, "roomiest_hole_radius_A": 2.25, "roomiest_hole_radius_in_the_bulk_A": 1.67, "repeat_in_coincidence_cells": 1, "found_by": "A search of 1,011 trials on interatomic potentials, ranked by the learned PET-MAD, varied the grains' slide, the boundary's number of atoms and its repeat, at the crystal's composition. r²SCAN relaxed the lowest candidates, and this is the lowest of those that ended soundly, or the simplest that ties with it."}, "in_the_perfect_crystal": [{"form": "in place of Al", "r²SCAN": {"site_without_the_guest": {"neighbours": "8 Ir at a mean 2.59 Å and 6 Al at a mean 2.99 Å", "Voronoi_volume_A3": 13.4}, "guest_to_neighbours_A": {"Ir": [2.65, 2.65, 2.65, 2.65, 2.65, 2.65, 2.65, 2.65], "Al": [2.99, 2.99, 2.99, 2.99, 2.99, 2.99]}, "guest_Voronoi_volume_A3": 14.0, "largest_move_of_the_host_A": 0.06, "guest_Bader_charge_e": 0.9, "guest_Hirshfeld_moment_muB": 1.5}, "PBEsol": {"guest_Hirshfeld_moment_muB": 1.25}, "RPBE": {"guest_Hirshfeld_moment_muB": 1.4}}], "at_the_boundary": [{"form": "in place of Al, on the plane (the roomiest site)", "such_places_per_nm2": 3.53, "r²SCAN": {"site_without_the_guest": {"neighbours": "8 Ir at a mean 2.72 Å and 6 Al at a mean 3.11 Å", "Voronoi_volume_A3": 15.9}, "guest_to_neighbours_A": {"Ir": [2.69, 2.7, 2.7, 2.7, 2.88, 2.88, 2.88, 2.88], "Al": [2.78, 2.79, 3.0, 3.0, 3.36, 3.37]}, "guest_Voronoi_volume_A3": 16.1, "largest_move_of_the_host_A": 0.1, "guest_Hirshfeld_moment_muB": 0.0, "segregation_energy_eV": -1.83}, "PBEsol": {"guest_Hirshfeld_moment_muB": 0.0}, "RPBE": {"guest_Hirshfeld_moment_muB": 0.0}}, {"form": "in place of Al, 2.0 Å from the plane", "such_places_per_nm2": 7.06, "r²SCAN": {"site_without_the_guest": {"neighbours": "8 Ir at a mean 2.65 Å and 5 Al at a mean 3.02 Å", "Voronoi_volume_A3": 14.6}, "guest_to_neighbours_A": {"Ir": [2.48, 2.49, 2.69, 2.69, 2.8, 2.8, 2.83, 2.83], "Al": [2.87, 2.99, 2.99, 3.1, 3.38]}, "guest_Voronoi_volume_A3": 15.2, "largest_move_of_the_host_A": 0.19, "guest_Bader_charge_e": 1.09, "guest_Hirshfeld_moment_muB": 0.0, "segregation_energy_eV": -1.21}}, {"form": "in place of Al, 1.3 Å from the plane", "such_places_per_nm2": 7.06, "r²SCAN": {"site_without_the_guest": {"neighbours": "6 Ir at a mean 2.57 Å and 6 Al at a mean 2.92 Å", "Voronoi_volume_A3": 14.5}, "guest_to_neighbours_A": {"Al": [2.49, 2.98, 2.98, 2.98, 3.04, 3.05], "Ir": [2.59, 2.59, 2.65, 2.65, 2.73, 2.73]}, "guest_Voronoi_volume_A3": 15.3, "largest_move_of_the_host_A": 0.19, "guest_Bader_charge_e": 0.54, "guest_Hirshfeld_moment_muB": 0.0, "segregation_energy_eV": -0.84}}, {"form": "in place of Al, 3.1 Å from the plane (the tightest site)", "such_places_per_nm2": 7.06, "r²SCAN": {"site_without_the_guest": {"neighbours": "8 Ir at a mean 2.58 Å and 6 Al at a mean 3.03 Å", "Voronoi_volume_A3": 13.4}, "guest_to_neighbours_A": {"Ir": [2.45, 2.45, 2.64, 2.64, 2.66, 2.66, 2.73, 2.73], "Al": [3.01, 3.03, 3.03, 3.04, 3.14, 3.16]}, "guest_Voronoi_volume_A3": 13.9, "largest_move_of_the_host_A": 0.1, "guest_Bader_charge_e": 1.19, "guest_Hirshfeld_moment_muB": 0.0, "segregation_energy_eV": -0.6}}], "lowest_form": {"segregation_energy_eV": {"r²SCAN": -1.83, "PBEsol": -1.96, "RPBE": -1.7}, "agreement": "The methods agree on the sign. In r²SCAN, PBEsol and RPBE the boundary binds the guest. They span 0.26 eV, or 13% of the largest."}, "cohesion": {"method": "The cell is parted at the weakest cut that was found for the clean boundary (others may be as weak) by 13 Å of vacuum, with a dipole correction, and relaxed. The change in the work of separation is the guest's energy on the faces less that in its lowest form at the boundary (Rice and Wang's measure), so a positive one strengthens it and a negative one embrittles it. This is ideal brittle parting, with no plasticity, and it matters only as far as the guest gathers there. r²SCAN relaxed 3 of the potential's forms on the faces.", "lab_check": "Too few measurements could be compared to pass or fail our changes to cohesion in conducting compounds. r²SCAN had the right sign for 0 of 2 guests that mechanical tests find to strengthen NiAl's boundaries, or for 2 of 2 with the guest left where the cut finds it. No other compound was checked.", "with_the_guest_in_its_lowest_form_on_or_just_under_either_face": {"form": "in place of Al, 2.4 Å beneath the outermost plane of a face that ends in Al", "r²SCAN": {"site_without_the_guest": {"neighbours": "8 Ir at a mean 2.58 Å and 6 Al at a mean 2.98 Å", "Voronoi_volume_A3": 13.2}, "guest_to_neighbours_A": {"Ir": [2.5, 2.5, 2.54, 2.54, 2.71, 2.71, 2.72, 2.72], "Al": [2.73, 3.0, 3.03, 3.03, 3.15, 3.17]}, "guest_Voronoi_volume_A3": 13.7, "largest_move_of_the_host_A": 0.18, "guest_Bader_charge_e": 1.24, "guest_Hirshfeld_moment_muB": 0.0, "change_in_work_function_eV": -0.14, "segregation_energy_eV": -1.24}, "PBEsol": {"guest_Hirshfeld_moment_muB": 0.0}, "RPBE": {"guest_Hirshfeld_moment_muB": 0.0}, "change_in_work_of_separation_eV_per_guest": {"r²SCAN": 0.6, "PBEsol": 0.49, "RPBE": 0.46}, "at_this_coverage": {"r²SCAN": {"J_m2": 0.11, "percent_of_the_clean_work": 3.1}}, "agreement": "The methods agree on the sign. In r²SCAN, PBEsol and RPBE it raises the work of separation of the boundary. They span 0.14 eV, or 23% of the largest."}, "with_the_guest_left_where_that_cut_finds_it": {"form": "in place of Al, in the outermost plane of a face that ends in Al", "r²SCAN": {"site_without_the_guest": {"neighbours": "4 Ir at a mean 2.50 Å and 3 Al at a mean 2.90 Å"}, "guest_to_neighbours_A": {"Ir": [2.52, 2.52, 2.55, 2.55], "Al": [2.85, 3.01, 3.01]}, "largest_move_of_the_host_A": 0.1, "guest_Bader_charge_e": 0.77, "guest_Hirshfeld_moment_muB": 1.1, "change_in_work_function_eV": 0.09, "segregation_energy_eV": -0.88}, "PBEsol": {"guest_Hirshfeld_moment_muB": 0.71}, "RPBE": {"guest_Hirshfeld_moment_muB": 0.9}, "change_in_work_of_separation_eV_per_guest": {"r²SCAN": 0.96, "PBEsol": 1.12, "RPBE": 0.87}, "at_this_coverage": {"r²SCAN": {"J_m2": 0.18, "percent_of_the_clean_work": 4.9}}, "agreement": "The methods agree on the sign. In r²SCAN, PBEsol and RPBE it raises the work of this parting, which isn't the easiest. They span 0.25 eV, or 22% of the largest."}}, "structure": {"about": "The lowest form at the boundary, relaxed in r²SCAN, in Å, from the guest outwards. The boundary is normal to z.", "cell": [[8.981, 0.0, 0.0], [0.0, 9.467, 0.0], [0.0, 0.0, 25.613]], "atoms": "Mo 0.00 0.00 0.00; Ir 1.51 0.62 -2.15; Ir -1.51 0.62 -2.15; Ir -1.51 0.62 2.15; Ir 1.51 0.62 2.15; Al 0.00 2.49 -1.24; Al 0.00 2.49 1.24; Ir -1.48 -2.10 -1.29; Ir 1.48 -2.10 1.30; Ir -1.48 -2.10 1.30; Ir 1.48 -2.10 -1.30; Al -2.99 -0.29 0.00; Al 2.99 -0.29 0.00; Al 0.00 -1.28 -3.11; Al 0.00 -1.28 3.11; Al -2.98 2.56 -1.30; Al 2.99 2.56 -1.30; Al -2.98 2.56 1.31; Al 2.99 2.56 1.31; Al 0.00 1.57 -4.01; Al 0.00 1.57 4.01; Al -3.00 -1.27 -3.09; Al 3.00 -1.27 -3.09; Al -3.00 -1.27 3.10; Al 3.00 -1.27 3.10; Al 0.00 -4.06 1.94; Al 0.00 -4.06 -1.94; Ir -1.51 4.35 0.00; Ir 1.51 4.35 0.00; Ir -1.48 3.51 -3.07; Ir 1.48 3.51 -3.07; Ir -1.48 3.52 3.07; Ir 1.49 3.52 3.07; Ir 4.49 0.66 -2.10; Ir -4.49 0.67 2.10; Ir -4.49 -2.12 1.30; Ir -4.49 -2.13 -1.29; Ir -1.50 -0.32 -5.00; Ir 1.51 -0.32 -5.00; Ir -1.50 -0.31 5.00; Ir 1.51 -0.31 5.00; Al 3.01 1.58 -4.01; Al -3.01 1.58 -4.01; Al -3.00 1.58 4.01; Al 3.01 1.58 4.01; Ir -1.50 -3.18 -4.05; Ir 1.50 -3.18 -4.05; Ir -1.50 -3.17 4.05; Ir 1.50 -3.17 4.05; Al -2.98 -4.05 1.95; Al 2.99 -4.05 1.95; Al -2.98 -4.06 -1.95; Al 2.99 -4.06 -1.94; Ir -4.49 4.30 0.00; Al 0.00 -2.24 -5.91; Al 0.00 -2.24 5.92; Ir -4.49 3.53 -3.07; Ir -4.49 3.53 3.08; Ir -1.50 2.52 -5.91; Ir 1.50 2.52 -5.91; Ir -1.50 2.52 5.91; Ir 1.50 2.52 5.91; Al 0.00 4.43 -4.98; Al 0.00 4.43 4.98; Ir -4.49 -0.32 -5.00; Ir -4.49 -0.32 5.00; Ir -4.49 -3.17 4.05; Ir -4.49 -3.17 -4.05; Al 0.00 0.61 -6.89; Al 0.00 0.61 6.89; Al -2.99 -2.24 -5.92; Al 2.99 -2.24 -5.92; Al -2.99 -2.24 5.92; Al 2.99 -2.24 5.92; Al -2.99 4.42 -4.98; Al 2.99 4.43 -4.98; Al -2.99 4.43 4.98; Al 2.99 4.43 4.98; Al -2.99 0.62 -6.89; Al 3.00 0.62 -6.89; Al -2.99 0.62 6.90; Al 3.00 0.62 6.90; Ir -4.49 2.52 -5.91; Ir -4.49 2.52 5.91; Ir -1.50 -1.30 -7.81; Ir 1.50 -1.30 -7.81; Ir -1.50 -1.30 7.81; Ir 1.50 -1.30 7.81; Ir 1.50 -4.13 -6.90; Ir -1.50 -4.13 -6.90; Ir -1.50 -4.13 6.90; Ir 1.50 -4.13 6.90; Al 0.00 3.42 -7.82; Al 0.00 3.42 7.83; Ir 1.50 1.55 -8.76; Ir -1.50 1.55 -8.76; Ir -1.50 1.55 8.76; Ir 1.50 1.55 8.76; Al 2.99 3.42 -7.82; Al -2.99 3.42 -7.82; Al 2.99 3.42 7.82; Al -2.99 3.42 7.82; Ir -4.49 -1.30 -7.81; Ir -4.49 -1.30 7.81; Ir -4.49 -4.14 -6.90; Ir -4.49 -4.13 6.90; Al 0.00 -3.18 -8.81; Al 0.00 -3.18 8.81; Al 0.00 -0.36 -9.72; Al 0.00 -0.36 9.72; Al -2.99 -3.18 -8.81; Al 3.00 -3.18 -8.81; Al -2.99 -3.18 8.81; Al 3.00 -3.18 8.81; Ir -4.49 1.55 -8.76; Ir 4.49 1.55 8.76; Al 3.00 -0.36 -9.72; Al -3.00 -0.36 -9.72; Al 3.00 -0.36 9.72; Al -3.00 -0.36 9.72; Ir 1.50 4.32 -9.72; Ir -1.50 4.32 -9.72; Ir 1.50 4.32 9.72; Ir -1.50 4.32 9.72; Ir 1.50 -2.28 -10.71; Ir -1.49 -2.28 -10.71; Ir 1.50 -2.28 10.71; Ir -1.50 -2.28 10.71; Al 0.00 2.43 -10.85; Al 0.00 2.43 10.85; Al 2.99 2.43 -10.85; Al -2.99 2.43 -10.85; Al 2.99 2.43 10.85; Al -2.99 2.43 10.85; Ir -4.49 4.32 -9.72; Ir 4.49 4.32 9.72; Ir -1.50 0.50 -11.52; Ir 1.50 0.50 -11.52; Ir -1.50 0.50 11.52; Ir 1.50 0.50 11.52; Ir -4.49 -2.28 -10.71; Ir 4.49 -2.28 10.71; Al 0.00 -4.19 -11.51; Al 0.00 -4.19 11.51; Ir 4.49 0.50 -11.52; Ir 4.49 0.50 11.52; Al 2.99 -4.19 -11.51; Al -2.99 -4.19 -11.51; Al 2.99 -4.19 11.51; Al -2.99 -4.19 11.51; Al 0.00 -1.36 -12.81; Al 2.99 -1.36 -12.81; Al -2.99 -1.36 -12.81; Ir -1.50 3.54 -12.81; Ir 1.50 3.54 -12.81; Ir 4.49 3.54 -12.81"}, "run_times": ["relaxations with the learned potential PET-MAD, which propose the guest's sites, 3 runs (128 to 156 atoms): 43 to 116 s each on 16 vCPUs (AMD EPYC, Intel Xeon).", "r²SCAN relaxation, 9 runs (128 to 156 atoms): 139 to 609 s each on 8 vCPUs (AMD EPYC, Intel Xeon).", "r²SCAN single point, with a search for lower electronic states, in the DFT code, 3 runs (128 to 156 atoms): 34 to 68 s each on one H200.", "r²SCAN single point, with a search for lower electronic states, in the DFT code, 6 runs (128 to 156 atoms): 374 to 1,511 s each on 16 vCPUs (AMD EPYC, AMD EPYC 9755, Intel Xeon).", "PBEsol stresses of the perfect crystal, for its lattice, in the DFT code (2 atoms): 8 s on 16 vCPUs (AMD EPYC).", "PBEsol single point, with a search for lower electronic states, in the DFT code, 3 runs (128 to 156 atoms): 258 to 290 s each on 16 vCPUs (AMD EPYC, Intel Xeon).", "PBEsol single point, with a search for lower electronic states, in the DFT code (128 atoms): 16 s on one H200.", "RPBE stresses of the perfect crystal, for its lattice, in the DFT code (2 atoms): 8 s on 16 vCPUs (AMD EPYC).", "RPBE single point, with a search for lower electronic states, in the DFT code, 3 runs (128 to 156 atoms): 231 to 288 s each on 16 vCPUs (AMD EPYC, Intel Xeon).", "RPBE single point, with a search for lower electronic states, in the DFT code, 2 runs (128 to 156 atoms): 29 s each on one H200.", "r²SCAN relaxation, 5 runs (156 atoms): 204 to 859 s each on 16 vCPUs (AMD EPYC, Intel Xeon).", "r²SCAN single point, with a search for lower electronic states, in the DFT code, in which at least one calculation stopped for want of memory, 3 runs: 81 to 104 s each on 16 vCPUs (AMD EPYC, Intel Xeon).", "r²SCAN single point, with a search for lower electronic states, in the DFT code, 4 runs (156 atoms): 74 to 122 s each on one H100.", "r²SCAN relaxation (156 atoms): 26 s on one H100.", "PBEsol single point, with a search for lower electronic states, in the DFT code, 3 runs (156 atoms): 28 to 37 s each on one H100.", "RPBE single point, with a search for lower electronic states, in the DFT code, 2 runs (156 atoms): 27 to 31 s each on one H100."]}